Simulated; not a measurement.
{"formula": "RbLiHgSe2", "space_group": "I-4m2", "property": "effective masses", "method": {"name": "r²SCAN+rVV10 without spin–orbit coupling or phonons, as the bare bands' conductivity masses, averaged over each edge's carriers at 300 K", "program": "The DFT code and BoltzTraP2 26.3.1", "known_error": "In our tests against HSE06 with spin–orbit coupling, r²SCAN's mean masses were 8% off for the electrons of 12 semiconductors and 13% off for the holes of nine, which were mostly too light."}, "notes": ["A carrier's mass is the harmonic mean over directions.", "The distance to the next band is the least at one k-point, among the states within 0.1 eV of the edge.", "Spin–orbit coupling on its heavy atoms can change the masses markedly.", "The remaining notes are on the crystal's structure and ground state.", "Without spin–orbit coupling, a narrow gap in r²SCAN+rVV10 of a compound of Sb, Te, Hg or Tl can be too wide as well as too narrow."], "values": {"electron_mass_mₑ": 0.18, "electron_masses_by_direction_mₑ": {"in the ab plane": 0.19, "along c": 0.15}, "electron_density_of_states_mass_mₑ": 0.17, "effective_density_of_conduction_states_at_300_K_per_cm3": 1.7e+18, "conduction_bottom_at": "Γ", "distance_to_the_next_conduction_band_eV": 2.47, "hole_mass_mₑ": 0.62, "hole_masses_by_direction_mₑ": {"in the ab plane": 2.0, "along c": 0.26}, "hole_density_of_states_mass_mₑ": 1.0, "effective_density_of_valence_states_at_300_K_per_cm3": 2.5e+19, "valence_top_at": "Γ", "distance_to_the_next_valence_band_eV": 0.07}, "structure": {"cell": {"a": 4.308, "c": 14.197}, "sites": [["Rb", "2a", 0, 0, 0], ["Li", "2c", 0, 0.5, 0.25], ["Hg", "2d", 0, 0.5, 0.75], ["Se", "4e", 0, 0, 0.3622]], "relaxed_in": "r²SCAN+rVV10", "starting_structure": "a calculated one from the Alexandria database"}, "ground_state": {"method": "r²SCAN+rVV10", "program": "dft", "energy_above_hull_meV_per_atom": 0, "magnetic_order": "none"}, "run_times": {"this_property": ["r²SCAN+rVV10 single point with band energies, 4 runs (5 atoms, 64 k-points): from 14 s (bands at 48 k-points) to 35 s (bands at 236 k-points) on 4 vCPUs (Intel Xeon), summing to 96 s.", "r²SCAN+rVV10 single point with band energies, 2 runs (5 atoms, 64 k-points, bands at 320 k-points): 5 to 17 s each on 16 vCPUs.", "BoltzTraP2, band interpolation and Boltzmann transport (5 atoms, 4 bands, 521 irreducible k-points): 16 s on 4 vCPUs (AMD EPYC).", "Together these used 13 vCPU-minutes."]}}